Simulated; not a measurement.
{"formula": "GaAlN2", "space_group": "I-42d", "property": "point defect", "of": {"defect": "Al on Ga's site"}, "method": {"name": "HSE06 supercell at one k-point, with the atoms held where r²SCAN left them after a search in PBEsol, and corrected for its size", "program": "VASP 6.6.1, with our DFT code for the band gap and the permittivities, and pydefect 0.10.1 for the correction", "known_error": "This sort of defect wasn't checked systematically, but donors' levels deeper than 0.1 eV were 0.3 eV from measured ones on average, and anion vacancies' 0.5 eV."}, "notes": ["VASP then ran HSE06 on one of the defect's structures and on the perfect cell, with the atoms held. Those are the states that were stable in r²SCAN or might become so, and the hybrid hasn't tested any other charge. The valence-band top is the perfect cell's highest level, moved by r²SCAN's step from its k-point to the true top, and the gap of 4.2 eV is HSE06's by our DFT code.", "An electron that might trap itself beside it wasn't sought. Only the nearest neighbours are listed, so longer bonds may be left out.", "The remaining notes are on the crystal's structure and ground state.", "The gap in r²SCAN is typically 20 to 30% too narrow, by our tests."], "caution": "Some of these results are doubtful; see the notes after them.", "structure": {"cell": {"a": 4.432, "c": 8.871}, "sites": [["Ga", "4a", 0, 0, 0], ["Al", "4b", 0, 0, 0.5], ["N", "8d", 0.2626, 0.25, 0.125]], "relaxed_in": "r²SCAN", "starting_structure": "a calculated one from the Alexandria database"}, "values": {"host_band_gap_eV": 4.23, "stable_charges": [0], "transition_levels": []}, "ground_state": {"method": "r²SCAN", "program": "our DFT code", "energy_above_hull_meV_per_atom": 14, "magnetic_order": "none"}, "notes_on_the_results": {"notes": ["Charges from +2 to −2 were calculated, in a supercell of 80 atoms whose images lie 9.9 Å apart. There, at one mean-value k-point, away from Γ, VASP relaxed 13 defect structures with PBEsol, and then, with r²SCAN, the best at each charge that the defect held. A relaxation stops, often at its first step in the second functional, once it is predicted to gain under 4 meV more in the first or 8 meV in the second, and that gain is counted. One that runs out of steps may have up to 50 meV left. The size correction (after Kumagai and Oba) uses a static permittivity of 8.9.", "The defect is neutral at every Fermi level, with no level found in the gap. No positive state was found to be stable in the gap. No negative state was found to be stable in the gap.", "Counting from the valence-band top, the study from r²SCAN's energies, in the same gap, has no level in the gap.", "At a charge of 0, it has 4 N at 1.89 Å, where Ga had 4 N at 1.95 Å.", "HSE06 often makes so wide a gap too narrow, by a few tenths of an eV or, in the widest, by over 2 eV, so levels may lie further from one edge or both than is given, and one just inside the true gap may be missed.", "The remaining notes are on the crystal's structure and ground state.", "Another structure of this formula, one from the Materials Project in space group P3m1, lies 6 meV per atom below the crystal."]}, "run_times": {"this_property": ["Our DFT code, r²SCAN single point (8 atoms, 5×5×5 k-mesh): 5 s on 4 vCPUs (AMD EPYC).", "Our DFT code, HSE06 single point with band energies (8 atoms, 75 k-points, bands at 1 k-point): 14 s on 16 vCPUs (AMD EPYC).", "Our DFT code, r²SCAN single point with band energies (8 atoms, 245 k-points, bands at 4 k-points): 5 s on 4 vCPUs (AMD EPYC).", "Our DFT code, r²SCAN DFPT Γ-point phonons, permittivity and Born charges with their ground state (8 atoms, 5×5×5 k-mesh, further k-points of its own for the field's response): 22 s on 4 vCPUs (AMD EPYC).", "pydefect, finite-size charge corrections, 14 runs: 2 to 3 s each on 4 vCPUs, summing to 29 s.", "Its runs, timed or not, include those on the perfect crystal, and the semilocal search for the defect's structures."]}}